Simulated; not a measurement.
{"formula": "Ac2NiScO6", "space_group": "C2/m", "property": "electric field gradients and quadrupole couplings", "method": {"name": "r²SCAN+U (U = 2.4 eV on Ni)", "program": "our DFT code", "known_error": "In our tests on 74 crystals, none a known magnet or with a U, 83 quadrupole couplings lay typically 10% from the measured ones, but small ones can be far off, and in four salts with nearly degenerate d orbitals Fe's Mössbauer splittings were mostly 1.6 to 3 times too large."}, "notes": ["The gradients are for atoms at rest. Vzz is the tensor's principal value of largest size. A coupling is the size of eQVzz/h, for the isotope's tabulated quadrupole moment Q (Stone, IAEA, INDC(NDS)-0833, 2021). A site's number counts its element's sites in the structure's order.", "The gradient at Ni is less sure than the known error says. In our repeats of gradients over 0.3 × 10²¹ V/m² that passed our other checks, our DFT code's and VASP's sizes differed by over a quarter at 17 of 48 sites of Ni and 12 of 44 of Ir, against 4% of all others.", "We haven't compared a gradient at Ac with measurement, so the known error doesn't cover it.", "The gradients are those of the magnetic state, whose order, uneven filling of the orbitals or slight distortion can give a site a gradient or an asymmetry that the structure's symmetry forbids. Where it makes a site's atoms differ, the largest is given. An NQR line leaves out the hyperfine field of that order, which would split it.", "The values leave out spin–orbit coupling.", "The remaining notes are on the crystal's structure and ground state.", "In our tests on oxides, the gap in r²SCAN with a U missed measured ones by 0.5 eV on average, and was about as often too wide as too narrow.", "r²SCAN+U can choose the wrong magnetic order, or give one to a crystal that really has none."], "caution": "Some of these results are doubtful; see the notes after them.", "values": {"sites": {"Ni": {"Vzz_1e21_V_per_m2": -6.64, "asymmetry": 0.01, "isotope": "61Ni", "quadrupole_coupling_size_MHz": 26.0, "highest_NQR_line_MHz": 13.0}, "Sc": {"Vzz_1e21_V_per_m2": -2.62, "asymmetry": 0.36, "Vzz_axis": "towards a neighbouring O", "isotope": "45Sc", "quadrupole_coupling_size_MHz": 13.9, "highest_NQR_line_MHz": 2.94}, "Ac": {"Vzz_1e21_V_per_m2": 12.1, "asymmetry": 0.74}, "O1": {"Vzz_1e21_V_per_m2": -1.53, "asymmetry": 0.83, "isotope": "17O", "quadrupole_coupling_size_MHz": 0.945, "highest_NQR_line_MHz": 0.257}, "O2": {"Vzz_1e21_V_per_m2": 7.06, "asymmetry": 0.07, "isotope": "17O", "quadrupole_coupling_size_MHz": 4.37, "highest_NQR_line_MHz": 1.31}}}, "structure": {"cell": {"a": 9.907, "b": 5.543, "c": 5.613, "beta": 123.56}, "sites": [["Ni", "2a", 0, 0, 0], ["Sc", "2d", 0, 0.5, 0.5], ["Ac", "4i", 0.2526, 0, 0.7566], ["O", "4i", 0.2534, 0, 0.3098], ["O", "8j", 0.0299, 0.2404, 0.7921]], "relaxed_in": "r²SCAN+U (U = 2.4 eV on Ni)", "starting_structure": "a calculated one from the Alexandria database"}, "ground_state": {"method": "r²SCAN+U", "program": "our DFT code", "energy_above_hull_meV_per_atom": 36, "magnetic_order": "antiferromagnetic"}, "notes_on_the_results": {"notes": ["Where the asymmetry is near 1, Vzz's sign and axis say little.", "The remaining notes are on the crystal's structure and ground state.", "The crystal's relaxation began in space group P2_1/c with 20 atoms in the primitive cell, and ended within 0.03 Å of the higher symmetry of space group C2/m.", "The electrons with a U may settle in several states, and this is the lowest that a search found in this cell."]}, "run_times": {"this_property": ["Our DFT code, r²SCAN+U single point with electric field gradients (40 atoms, 84 k-points, spin-polarised): 4.6 min on 16 vCPUs (Intel Xeon)."]}}